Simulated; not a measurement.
{"formula": "Ca2GeSiN4", "space_group": "I-4", "property": "point defect", "of": {"defect": "O on N's site"}, "method": {"name": "r²SCAN supercell at one k-point, searched from several starting structures in PBEsol, corrected for its size, and set against HSE06's band edges", "program": "VASP 6.6.1, with our DFT code for the band edges and the permittivity, and pydefect 0.10.1 for the correction"}, "notes": ["Charges from +1 to −1 were calculated, in a supercell of 64 atoms whose images lie 10.3 Å apart. There, at one mean-value k-point, away from Γ, VASP relaxed eleven defect structures with PBEsol, and then, with r²SCAN, the best at each charge that the defect held. A relaxation stops, often at its first step in the second functional, once it is predicted to gain under 4 meV more in the first or 8 meV in the second, and that gain is counted. One that runs out of steps may have up to 50 meV left. The size correction (after Kumagai and Oba) uses a static permittivity of 11 to 21 by axis.", "The remaining notes are on the crystal's structure and ground state.", "The gap in r²SCAN is typically 20 to 30% too narrow, by our tests."], "caution": "Some of these results are doubtful; see the notes after them.", "structure": {"cell": {"a": 5.327, "c": 7.068}, "sites": [["Ca", "2a", 0, 0, 0], ["Ca", "2c", 0, 0.5, 0.25], ["Ge", "2b", 0, 0, 0.5], ["Si", "2d", 0, 0.5, 0.75], ["N", "8g", 0.1591, 0.2599, 0.6295]], "relaxed_in": "r²SCAN", "starting_structure": "a calculated one from the Open Quantum Materials Database"}, "values": {"host_band_gap_eV": 5.01, "stable_charges": [1, -1], "transition_levels": [{"charges": "+1/-1", "above_valence_band_eV": 3.18, "below_conduction_band_eV": 1.83}], "formation_energy_with_fermi_level_at_valence_band_top_eV": {"+1": -0.92, "0": 2.57, "-1": 5.44}, "formation_energy_with_fermi_level_in_mid_gap_eV": 1.58, "growth_for_these_energies": {"chemical_potentials_from_elements_at_0_K_eV": {"O": -4.82, "N": -0.79}, "in_equilibrium_with": ["the phases into which the crystal would decompose, in its place", "solid CaGeN₂ from our own calculations", "solid CaGe₂ from the Materials Project", "solid CaO from the Materials Project", "solid Ca₂GeN₂ from the Materials Project"]}, "capture_of_a_carrier": {"charge_before": -1, "captures": "hole", "zero_phonon_line_eV": 2.86, "relaxation_energy_eV": 1.07, "mean_phonon_energy_meV": 55, "huang_rhys_factor": 19.7, "classical_barrier_to_nonradiative_capture_eV": 0.75, "emission_peak_if_radiative_eV": 1.79, "emission_width_at_300_K_eV": 0.64}}, "ground_state": {"method": "r²SCAN", "program": "our DFT code", "energy_above_hull_meV_per_atom": 16, "magnetic_order": "none"}, "notes_on_the_results": {"notes": ["Aligned by the mean electrostatic potential, HSE06's valence-band top lies 0.56 eV below r²SCAN's, and its conduction-band bottom 0.11 eV above r²SCAN's, whose gap is 4.34 eV with the supercell's settings. Unless it is said below, a deep level stays put while those edges move, so its depth changes by that edge's shift.", "The level (+1/−1) takes more than one electron at once (negative U), and there the charge 0 lies 0.32 eV higher.", "At a charge of +1, it has 1 Si at 1.76 Å, 1 Ge at 1.95 Å and 2 Ca at 2.43 to 2.51 Å, where N had 1 Si at 1.76 Å, 1 Ge at 1.86 Å and 2 Ca at 2.40 to 2.44 Å. At a charge of −1, it has 1 Si at 1.66 Å and 3 Ca at 2.19 to 2.61 Å, where N had 1 Si at 1.76 Å, 1 Ge at 1.86 Å and 2 Ca at 2.40 to 2.44 Å (of which 1 Ge is now 2.50 Å away), and lies 0.7 Å off the site.", "By these energies the crystal can't form from N₂ at 1000 K and 1 bar (−1.03 eV for N), so, of the growths that its competing phases allow, the one that needs the least of that gas is taken, whether or not it is the best. These energies put the crystal 15 meV per atom above its competing phases of other formulas, which is within the functional's error, so it is taken as level with them, which narrows the chemical potentials' range or fixes them.", "At a charge of −1 the defect can capture a hole from the valence-band top, which frees 2.86 eV. The atoms then move, by 3.7 amu^½ Å in mass-weighted distance, and give 1.07 eV to phonons, so the emission peaks at 1.79 eV. Of that relaxation, 0.26 eV is the correction for the cell's size, mostly for the ions' polarisation beyond it. The motion and its forces are only those within the cell. By the forces that set off that motion, the phonons' mean energy is 55 meV, and so the Huang–Rhys factor is 20. That makes the band 0.57 eV wide at half its height in the cold, and 0.64 eV at 300 K. The two states' parabolas cross 0.75 eV up, which is the classical barrier to capture without light. Any error in HSE06's gap passes into these energies. This capture is at the level (0/−1), 2.86 eV above the valence-band top and 2.15 eV below the conduction-band bottom. That isn't among the levels above, since the state at a charge of 0 misses being stable by 0.32 eV where it comes nearest. In that state, with one unpaired electron and 57% of the atoms' spin on one Ge and one N, it has 1 Si at 1.69 Å, 3 Ca at 2.27 to 2.59 Å and 1 Ge at 2.28 Å, where N had 1 Si at 1.76 Å, 1 Ge at 1.86 Å and 2 Ca at 2.40 to 2.44 Å, and lies 0.6 Å off the site. Stiff modes rule the phonons' mean energy, so the Huang–Rhys factor is a lower bound. The hole is taken from its band's edge, though by this method it first traps itself in this crystal, by perhaps 0.23 eV, which would lower the zero-phonon line by as much. In our tests in GaN, this method's emission peaks were 0.15 to 0.9 eV too low.", "With the Fermi level less than 0.92 eV above the valence-band top its energy is below zero, so it would form until it had pushed the Fermi level back.", "Only the nearest neighbours are listed, so longer bonds may be left out. HSE06 often makes so wide a gap too narrow, by a few tenths of an eV or, in the widest, by over 2 eV, so levels may lie further from one edge or both than is given, and one just inside the true gap may be missed. The edges' error also passes into the formation energies of charged states, and of those with a shallow or localised carrier.", "The remaining notes are on the crystal's structure and ground state.", "The crystal lies 16 meV per atom above another structure of this formula, one from our own calculations in space group Pc."], "on_the_method": {"known_error": "Twenty donors' levels were 0.15 eV from measured ones on average, but the seven deeper than 0.1 eV were 0.4 off and the worst 1.4; formation energies were 0.5 eV off for Schottky and Frenkel pairs, nearly all in halides, and a like calculation of neutral oxygen vacancies was 0.8 eV off."}}, "run_times": {"this_property": ["Our DFT code, r²SCAN single point (8 atoms, 108 k-points): 5 s on 4 vCPUs (AMD EPYC).", "Our DFT code, HSE06 single point with band energies (8 atoms, 4×4×4 k-mesh, bands at 2 k-points): 15 s on 16 vCPUs (AMD EPYC).", "Our DFT code, r²SCAN single point with band energies (8 atoms, 6×6×6 k-mesh, bands at 4 k-points): 7 s on 4 vCPUs (AMD EPYC).", "Our DFT code, r²SCAN DFPT Γ-point phonons, permittivity and Born charges with their ground state (8 atoms, 108 k-points, further k-points of its own for the field's response): 13 s on 16 vCPUs (AMD EPYC).", "pydefect, finite-size charge corrections, 11 runs: 2 to 3 s each on 4 vCPUs (Intel Xeon), summing to 23 s.", "Its runs, timed or not, include those on the perfect crystal, and any on an element, but not those behind its hull of competing phases."]}}